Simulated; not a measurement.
{"formula": "YFe3", "space_group": "R-3m", "property": "relaxed structure and ground state", "method": {"name": "r²SCANh", "program": "dft", "in_general": "The crystal is relaxed with density functional theory in a plane-wave PAW code, using r²SCANh, a hybrid of r²SCAN with a tenth of exact exchange, with spin. DFT starts from a learned potential's guess (PET-MAD or PET-OMat) where that lies near the starting structure, and from the starting structure too where the guess goes far. A few collinear magnetic orders are tried wherever a moment survives, and the relaxation keeps the starting symmetry unless such an order lowers it. All this is at 0 K, for perfectly ordered crystals, without zero-point energy, spin–orbit coupling, a Hubbard U or long-range dispersion forces. Here r²SCAN relaxes each crystal first and searches its magnetic orders. r²SCANh then relaxes it again on a coarser k-mesh, and its energy is corrected to the usual mesh by the change that r²SCAN shows between the two. That leaves an error of about 2 meV per atom in an insulator, and up to 20 in a metal. Where both functionals give a crystal no moments and a gap of over 0.15 eV, and r²SCAN shows that the coarser mesh displaces its structure, that is corrected in the same way.", "caveats": ["In a magnetic alloy or element, r²SCANh has several states of the d orbitals, and one of lower symmetry may lie below this one. In our tests in HSE06 one did in four of eight such metals, by 0.04 to 0.21 eV per atom."]}, "notes": ["r²SCANh began from r²SCAN's result, and ran on a coarser k-mesh. Its energy is corrected to the usual mesh by the change that r²SCAN shows between the two, which in a metal leaves it uncertain by 5 to 20 meV per atom."], "values": {"volume_Å3_per_atom": 16.22, "density_g_per_cm3": 6.56, "formation_energy_eV_per_atom": 0.053, "band_gap_eV": 0.0, "magnetic_order": "ferrimagnetic", "net_spin_moment_μB_per_formula_unit": 6.65, "largest_atomic_spin_moment_μB": 2.93}, "structure": {"cell": {"a": 5.244, "c": 24.51}, "sites": [["Y", "3a", 0, 0, 0], ["Y", "6c", 0, 0, 0.1423], ["Fe", "3b", 0, 0, 0.5], ["Fe", "6c", 0, 0, 0.3323], ["Fe", "18h", 0.165, 0.835, 0.4133]], "relaxed_in": "r²SCANh", "starting_structure": "a calculated one from the Materials Project", "before_relaxation": {"space_group": "R-3m", "cell": {"a": 5.147, "c": 24.315}, "sites": [["Y", "3a", 0, 0, 0], ["Y", "6c", 0, 0, 0.142], ["Fe", "3b", 0, 0, 0.5], ["Fe", "6c", 0, 0, 0.3326], ["Fe", "18h", 0.166, 0.834, 0.4143]]}}, "notes_on_the_results": {"notes": ["Relaxed YFe₃: space group R-3m, 12 atoms in the primitive cell, 16.22 Å³ per atom, 6.56 g/cm³", "Neighbours: Y1 has 18 Fe (6 at 3.03 and 12 at 3.27 Å) and 2 Y at 3.49 Å. Y2 has 12 Fe (6 at 3.04, 3 at 3.09 and 3 at 3.12 Å) and 4 Y (3 at 3.25 and 1 at 3.49 Å). Fe1 has 6 Fe at 2.60 Å and 6 Y at 3.09 Å [icosahedron]. Fe2 has 9 Fe (3 at 2.47, 3 at 2.49 and 3 at 3.03 Å) and 3 Y at 3.03 Å. Fe3 has 7 Fe at 2.47 to 2.65 Å and 5 Y (2 at 3.04, 1 at 3.12 and 2 at 3.27 Å) [icosahedron].", "Formation energy: 0.053 eV per atom, from hcp Y (space group P6_3/mmc, ferromagnetic in the lowest state that our search found in r²SCANh, unlike the real metal; the moments lower it by about 75 meV per atom) and ferromagnetic bcc Fe (space group Im-3m).", "Magnetism: ferrimagnetic, with a net moment of 6.65 μB per formula unit (μ₀M = 1.194 T). The moments within atomic spheres, whose radii are about 0.4 of each atom's shortest bond and so grow with it, are Y1 −0.50, Y2 −0.65, Fe1 2.82, Fe2 2.88, Fe3 2.93 μB. This order is the lowest that a search in r²SCAN found from 15 collinear starts. In r²SCAN itself, the best order whose large Fe spins aren't parallel lies 92 meV per Fe above the state whose large Fe spins are parallel.", "A second start, with a U on the open shells, didn't converge in at least one of the states that were compared. So a lower state may have been missed, which can lie 0.2 eV per atom below this one. In a magnetic alloy or element, r²SCANh has several states of the d orbitals, and one of lower symmetry may lie below this one. In our tests in HSE06 one did in four of eight such metals, by 0.04 to 0.21 eV per atom.", "r²SCAN had relaxed the crystal to 15.77 Å³ per atom.", "Band gap (r²SCANh): none, so it is a metal."]}, "run_times": {"this_calculation": ["r²SCAN single point, 2 runs (12 atoms, spin-polarised): 22 s (196 k-points, light settings) and 24 s (64 k-points) on 4 vCPUs.", "r²SCAN relaxation, 4 runs (12 atoms, spin-polarised): from 15 s (196 k-points, 5 steps) to 19 s (500 k-points, 4 steps) on 16 vCPUs (AMD EPYC), summing to 69 s.", "r²SCAN relaxation (24 atoms, 98 k-points, spin-polarised, 6 steps): 4 s on one H100 GPU.", "r²SCAN single point, 16 runs: from 7 s (12 atoms, 64 k-points, spin-polarised) to 2.3 min (24 atoms, 100 k-points, spin-polarised, light settings) on 4 vCPUs, summing to 12 min.", "r²SCAN single point, 5 runs (spin-polarised): from 9 s to 17 s (both of those: 12 atoms, 500 k-points) on 16 vCPUs, summing to 65 s.", "r²SCAN single point (24 atoms, 256 k-points, spin-polarised): 3 s on one H100 GPU.", "r²SCANh single point, 3 runs (12 atoms, 64 k-points, spin-polarised): 3.4 to 5.2 min each on 16 vCPUs (AMD EPYC), summing to 13 min.", "r²SCANh single point, with its SCF unconverged, 2 runs (12 atoms, 64 k-points, spin-polarised): 1.7 to 2.0 min each on 16 vCPUs.", "r²SCANh relaxation, 2 runs (12 atoms, 64 k-points, spin-polarised, 6 steps): 7.8 to 10 min each on 16 vCPUs (AMD EPYC).", "Together these used 11 vCPU-hours and 8 s of an H100."]}}